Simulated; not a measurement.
{"formula": "Ti2Pd3", "space_group": "Cmcm", "property": "Bader charges", "method": {"name": "r²SCAN, with Bader's analysis of the density", "program": "our DFT code", "known_error": "In our tests on over 100 crystals, our DFT code's and VASP's mean charges of an element differed by 0.01 e in the median, and by about 0.3 e at most, in perchlorates, where our DFT code's match a calculation with all the electrons."}, "notes": ["Sites are numbered by element in the order of the structure's list, and are given only where an element's atoms differ by 0.05 e or more.", "A Bader charge is not an oxidation state: in a salt it's usually smaller, and in an alloy it also counts how the atoms share the space.", "Our own script averages the atoms' charges, and gives any maximum of the density on a bond between two like atoms of a non-metal or metalloid to those atoms.", "Electrons between the atoms, as in an electride, count as an atom's unless the density has a maximum there."], "structure": {"cell": {"a": 14.292, "b": 4.689, "c": 4.599}, "sites": [["Ti", "8g", 0.108, 0.2304, 0.25], ["Pd", "4c", 0, 0.704, 0.25], ["Pd", "8g", 0.1946, 0.7192, 0.25]], "relaxed_in": "r²SCAN", "starting_structure": "a measured one from the Crystallography Open Database"}, "values": {"mean_charges_e": {"Ti": 1.51, "Pd": -1.01}, "charges_of_unlike_sites_e": {"Pd1": -1.29, "Pd2": -0.87}, "mean_basin_volumes_Å3": {"Ti": 10.0, "Pd": 19.0}}, "ground_state": {"method": "r²SCAN", "program": "our DFT code", "energy_above_hull_meV_per_atom": 0, "magnetic_order": "none"}, "run_times": {"this_property": ["Our DFT code, r²SCAN single point with Bader charges (10 atoms, 576 k-points): 20 s on 4 vCPUs (AMD EPYC)."]}}